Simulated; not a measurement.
{"series": "on bare Pt(111): MH₄ dissociates at its bond to H", "what_changes": "the central atom M", "about": "These values are gathered from the members' own records, and the series may have further members that aren't given here. A pair of members is compared in the methods that have both. The methods disagree on it if two put it in opposite orders, each by more than any stated margin, and it's otherwise too close to tell if one is within that margin. Signs are counted likewise. A percentage is null where the mean size is within the margin. Agreement between methods doesn't show that they're right.", "quantities": [{"quantity": "the largest rise on the whole way from the reactants to the products, any desorption included, in eV", "methods_and_checks": ["Plane-wave PAW DFT on slabs in the DFT code, with no zero-point terms. A learned potential proposed the structures, r²SCAN+rVV10 converged them, and any other method is a single point on those. This sort of step missed our check against measurements. Against 10 barriers from the gas to the dissociation of H₂, CH₄ and NH₃ on elemental metals, derived from experiments, r²SCAN+rVV10 was off by 0.34 eV on average (55% of their mean size), and too low in 9. Of 24 differences over 0.3 eV between those cases, r²SCAN+rVV10 had the right sign in 24, and was off by 0.26 eV (35%) on average. Most of the references are for a rigid face, where ours relaxes. That of H₂ on Ru is on the way in from the gas, where ours is a later saddle. No precursor was checked. RPBE has no dispersion term, so can put a state that dispersion binds, as it does a large adsorbed molecule, far too high. The methods' agreement is therefore also counted without it."], "members": [{"member": "Ge", "note": "No saddle was found. Its own record lists a doubt.", "r²SCAN+rVV10": 0.0}, {"member": "Si", "note": "No saddle was found. Its own record lists a doubt.", "r²SCAN+rVV10": 0.0}]}, {"quantity": "the reaction energy, in eV", "methods_and_checks": ["Plane-wave PAW DFT on slabs in the DFT code, with no zero-point terms. A learned potential proposed the structures, r²SCAN+rVV10 converged them, and any other method is a single point on those. This sort of step missed our check against measurements. Against 10 barriers from the gas to the dissociation of H₂, CH₄ and NH₃ on elemental metals, derived from experiments, r²SCAN+rVV10 was off by 0.34 eV on average (55% of their mean size), and too low in 9. Of 24 differences over 0.3 eV between those cases, r²SCAN+rVV10 had the right sign in 24, and was off by 0.26 eV (35%) on average. Most of the references are for a rigid face, where ours relaxes. That of H₂ on Ru is on the way in from the gas, where ours is a later saddle. No precursor was checked. RPBE has no dispersion term, so can put a state that dispersion binds, as it does a large adsorbed molecule, far too high. The methods' agreement is therefore also counted without it."], "members": [{"member": "Ge", "note": "Its own record lists a doubt.", "r²SCAN+rVV10": -1.92, "rev-vdW-DF2": -1.62, "RPBE": -0.96}, {"member": "Si", "note": "Its own record lists a doubt.", "r²SCAN+rVV10": -1.98, "rev-vdW-DF2": -1.66, "RPBE": -1.03}], "agreement": {"margin": 0.03, "all methods but RPBE": {"on_each_member's_sign": {"agree": 2, "disagree": 0}, "on_each_pair's_order": {"agree": 1, "disagree": 0}}, "all methods": {"on_each_member's_sign": {"agree": 2, "disagree": 0}, "on_each_pair's_order": {"agree": 1, "disagree": 0}}, "rev-vdW-DF2 against r²SCAN+rVV10": {"on_each_member's_sign": {"agree": 2, "disagree": 0}, "on_each_pair's_order": {"agree": 1, "disagree": 0}, "mean_difference": 0.31, "mean_absolute_difference_as_percent_of_the_mean_size": 15.9, "mean_absolute_difference_in_changes_between_members_as_percent_of_their_mean_size": 33.3}, "RPBE against r²SCAN+rVV10": {"on_each_member's_sign": {"agree": 2, "disagree": 0}, "on_each_pair's_order": {"agree": 1, "disagree": 0}, "mean_difference": 0.955, "mean_absolute_difference_as_percent_of_the_mean_size": 49.0, "mean_absolute_difference_in_changes_between_members_as_percent_of_their_mean_size": 16.7}}}]}